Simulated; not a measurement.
{"formula": "YMo2SbO9", "space_group": "C2/c", "property": "point defect", "of": {"defect": "Sb on Y's site", "site": ["Y", "4e", 0, 0.6714, 0.25]}, "method": {"name": "DD-RSH-CAM supercell at one k-point, with the atoms held where r²SCAN left them after a search in PBEsol, and corrected for its size", "program": "VASP 6.6.1, with our DFT code for the band gap and the permittivities, and pydefect 0.10.1 for the correction"}, "notes": ["VASP then ran DD-RSH-CAM on four of the defect's structures and on the perfect cell, with the atoms held. Those are the states that were stable in r²SCAN or might become so, and the hybrid hasn't tested any other charge. The valence-band top is the perfect cell's highest level, moved by r²SCAN's step from its k-point to the true top, and the gap of 5.5 eV is DD-RSH-CAM's by our DFT code. These values leave out spin–orbit coupling, which hardly changes the ground state's gap. DD-RSH-CAM's share of exact exchange falls from 100% at short range to 27% at long range, which is the inverse of the crystal's electronic permittivity, and is half way between at 0.4 Å. Where a band edge is made of d levels whose shell isn't full, DD-RSH-CAM's gap can be far too wide: by 1 to 3 eV in the monoxides from MnO to NiO (Liu et al., 2020, J. Phys.: Condens. Matter 32, 015502). In our tests it is 0.7 eV too wide in TiO₂, whose shell is empty, and in LiCoO₂, whose cobalt has no moment, it is 6.5 eV where HSE06 gives 4.2.", "Only the nearest neighbours are listed, so longer bonds may be left out.", "The remaining notes are on the crystal's structure and ground state.", "In a wide-gap oxide of Ti, V, Nb, Ta, Mo or W, the gap in r²SCAN is typically 0 to 15% below the measured edge of absorption, by our tests."], "caution": "Some of these results are doubtful; see the notes after them.", "values": {"host_band_gap_eV": 5.46, "stable_charges": null, "transition_levels": [{"charges": "+2/0", "above_valence_band_eV": null, "below_conduction_band_eV": null}, {"charges": "0/-1", "above_valence_band_eV": 4.23, "below_conduction_band_eV": 1.23}]}, "structure": {"cell": {"a": 12.914, "b": 14.119, "c": 10.712, "beta": 123.86}, "sites": [["Y", "4e", 0, 0.1258, 0.25], ["Y", "4e", 0, 0.6714, 0.25], ["Mo", "8f", 0.1533, 0.1067, 0.0267], ["Mo", "8f", 0.2464, 0.1879, 0.6957], ["Sb", "8f", 0.135, 0.4822, 0.5343], ["O", "8f", 0.0182, 0.4416, 0.6011], ["O", "8f", 0.0806, 0.0147, 0.899], ["O", "8f", 0.0831, 0.2141, 0.9341], ["O", "8f", 0.1176, 0.263, 0.2729], ["O", "8f", 0.1343, 0.0883, 0.176], ["O", "8f", 0.1402, 0.1648, 0.5046], ["O", "8f", 0.1791, 0.269, 0.7549], ["O", "8f", 0.1876, 0.4085, 0.9231], ["O", "8f", 0.2133, 0.4232, 0.2013]], "relaxed_in": "r²SCAN", "starting_structure": "a calculated one from the Materials Project"}, "ground_state": {"method": "r²SCAN", "program": "our DFT code", "energy_above_hull_meV_per_atom": 0, "magnetic_order": "none"}, "notes_on_the_results": {"notes": ["Charges from +2 to −2 were calculated, in a supercell of 52 atoms whose images lie 9.6 Å apart. There, at one mean-value k-point, away from Γ, VASP relaxed 19 defect structures with PBEsol, and then, with r²SCAN, the best at each charge that the defect held. A relaxation stops, often at its first step in the second functional, once it is predicted to gain under 4 meV more in the first or 8 meV in the second, and that gain is counted. One that runs out of steps may have up to 50 meV left. The size correction (after Kumagai and Oba) uses a static permittivity of 9.2 to 13.6 by axis. Of two sites it is on the one that is lowest at a charge of +2, by 0.62 eV in PBEsol. Its other charges were started only there, and on another site its levels may differ.", "The study in r²SCAN has these doubts. At a charge of +2, but for the move of the valence-band top to HSE06's, holes are bound hardly more deeply than in the perfect crystal, if at all, and may lie on the host. So that charge isn't counted. Whether a charge more positive than 0 is stable isn't known, since that turns on an energy that this method can't give. The hybrid ran only on its structures, so a level beside a charge of +2 isn't settled here either.", "As the Fermi level rises through the gap, the defect's charge seems to go from +2 to 0, then −1. (+2/0) isn't settled, and came out 2.02 eV above the valence-band top and 3.44 eV below the conduction-band bottom. It takes more than one electron at once (negative U), and there the charge +1 lies 0.55 eV higher. (0/−1) lies 4.23 eV above the valence-band top and 1.23 eV below the conduction-band bottom.", "Counting from the valence-band top, the study from r²SCAN's energies, in HSE06's gap of 4.2 eV, has (+2/0) at 1.26 eV. That puts (+2/0) 2.96 eV below HSE06's conduction-band bottom. Not all of that study's levels are settled.", "At a charge of +2, it has 8 O at 2.05 to 2.43 Å, where Y had 8 O at 2.30 to 2.43 Å. At a charge of 0, it has 7 O at 2.15 to 2.63 Å, where Y had 8 O at 2.30 to 2.43 Å (of which 1 O is now 2.63 Å away), and lies 0.3 Å off the site. At a charge of −1, with one unpaired electron and 80% of the atoms' spin on one Mo, it has 5 O at 2.11 to 2.57 Å, where Y had 8 O at 2.30 to 2.43 Å (of which 3 O are now 2.67 to 2.75 Å away), and lies 0.4 Å off the site.", "At a charge of −1, DD-RSH-CAM leaves a force of 1.6 eV/Å, net of any in the perfect cell, on an atom, so that state might gain up to some tenths of an eV by relaxing.", "The study in r²SCAN doesn't count a charge of −1, since a carrier is too loosely held there. By that study one electron traps itself in the perfect crystal, and gains 0.73 eV. So the last electron may belong or pass to the host, and that charge may not be stable."], "on_the_method": {"known_error": "This sort of defect wasn't checked systematically, but donors' levels deeper than 0.1 eV were 0.4 eV from measured ones on average, and anion vacancies' 0.2 eV."}}, "run_times": {"this_property": ["Our DFT code, r²SCAN DFPT permittivity and Born charges with their ground state (52 atoms, 18 k-points, further k-points of its own for the field's response): 6 s on one H100 GPU.", "Our DFT code, RPA@r²SCAN dielectric matrix at one q-point with its ground state (52 atoms, 1 k-point, 3,383 empty bands, 100 eV screening cutoff): 3.4 min on 16 vCPUs (AMD EPYC).", "Our DFT code, DD-RSH-CAM single point (52 atoms, 8 k-points): 3.3 min on 32 vCPUs (AMD EPYC).", "Our DFT code, DD-RSH-CAM's screened stand-in single point with band energies (52 atoms, 8 k-points, bands at 2 k-points): 5.6 min on 32 vCPUs (AMD EPYC).", "Our DFT code, r²SCAN single point (52 atoms, 18 k-points): 14 s on 16 vCPUs (AMD EPYC).", "Our DFT code, HSE06 single point with band energies (52 atoms, 8 k-points, bands at 2 k-points): 4.5 min on 32 vCPUs (AMD EPYC).", "Our DFT code, r²SCAN single point with band energies (52 atoms, 3×3×3 k-mesh, bands at 4 k-points): 19 s on 16 vCPUs (AMD EPYC).", "Our DFT code, r²SCAN DFPT Γ-point phonons, permittivity and Born charges with their ground state (52 atoms, 18 k-points, further k-points of its own for the field's response): 5.3 min on 16 vCPUs (AMD EPYC).", "pydefect, finite-size charge corrections, 20 runs: 2 s each on 4 vCPUs (Intel Xeon), summing to 40 s.", "Its runs, timed or not, include those on the perfect crystal, and the semilocal search for the defect's structures."]}}